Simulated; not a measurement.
{"formula": "RuIn3", "space_group": "P4_2/mnm", "property": "point defect", "of": {"defect": "Ga on In's site", "site": ["In", "4c", 0, 0.5, 0]}, "method": {"name": "HSE06 supercell at one k-point, with the atoms held where r²SCAN left them after a search in PBEsol, and corrected for its size", "program": "VASP 6.6.1, with our DFT code for the band gap and the permittivities, and pydefect 0.10.1 for the correction", "known_error": "This sort of defect wasn't checked systematically, but donors' levels deeper than 0.1 eV were 0.3 eV from measured ones on average, and anion vacancies' 0.5 eV."}, "notes": ["VASP then ran HSE06 on one of the defect's structures and on the perfect cell, with the atoms held. Those are the states that were stable in r²SCAN or might become so, and the hybrid hasn't tested any other charge. The valence-band top is the perfect cell's highest level, moved by r²SCAN's step from its k-point to the true top, and the gap of 0.6 eV is HSE06's by our DFT code.", "An electron that might trap itself beside it wasn't sought. Only the nearest neighbours are listed, so longer bonds may be left out.", "The remaining notes are on the crystal's structure and ground state.", "In an intermetallic compound, boride, carbide or silicide of a transition metal, the gap in r²SCAN can be too wide as well as too narrow."], "structure": {"cell": {"a": 7.023, "c": 7.298}, "sites": [["Ru", "4f", 0.1561, 0.1561, 0], ["In", "4c", 0, 0.5, 0], ["In", "8j", 0.3449, 0.3449, 0.2636]], "relaxed_in": "r²SCAN", "starting_structure": "a calculated one from the Materials Project"}, "values": {"host_band_gap_eV": 0.56, "stable_charges": [0], "transition_levels": []}, "ground_state": {"method": "r²SCAN", "program": "our DFT code", "energy_above_hull_meV_per_atom": 0, "magnetic_order": "none"}, "notes_on_the_results": {"notes": ["Charges from +2 to −2 were calculated, in a supercell of 48 atoms whose images lie 9.9 Å apart. There, at one mean-value k-point, away from Γ, VASP relaxed 13 defect structures with PBEsol, and then, with r²SCAN, the best at each charge that the defect held. A relaxation stops, often at its first step in the second functional, once it is predicted to gain under 4 meV more in the first or 8 meV in the second, and that gain is counted. One that runs out of steps may have up to 50 meV left. The size correction (after Kumagai and Oba) uses a static permittivity of 35 to 39 by axis. Of two sites it is on the one that is lowest at a charge of 0, by 0.20 eV in PBEsol. Its other charges were started only there, and on another site its levels may differ.", "The defect is neutral at every Fermi level, with no level found in the gap. No positive state was found to be stable in the gap. No negative state was found to be stable in the gap.", "Counting from the valence-band top, the study from r²SCAN's energies, in the same gap, has no level in the gap.", "At a charge of 0, it has 2 Ru at 2.52 Å and 4 In at 3.12 Å, where In had 2 Ru at 2.65 Å and 4 In at 3.17 Å."]}, "run_times": {"this_property": ["Our DFT code, r²SCAN single point (16 atoms, 36 k-points): 10 s on 4 vCPUs (AMD EPYC).", "Our DFT code, HSE06 single point with band energies (16 atoms, 54 k-points, bands at 7 k-points): 4.2 min on 16 vCPUs (AMD EPYC).", "Our DFT code, r²SCAN single point with band energies (16 atoms, 54 k-points, bands at 4 k-points): 9 s on 4 vCPUs (AMD EPYC).", "Our DFT code, r²SCAN DFPT Γ-point phonons, permittivity and Born charges with their ground state (16 atoms, 108 k-points, 108-point k-mesh for the density and further k-points of its own for the field's response): 2.0 min on 16 vCPUs (AMD EPYC).", "pydefect, finite-size charge corrections, 11 runs: 2 to 3 s each on 4 vCPUs (AMD EPYC), summing to 24 s.", "Its runs, timed or not, include those on the perfect crystal, and the semilocal search for the defect's structures."]}}